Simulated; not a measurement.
{"formula": "K4V2O7", "space_group": "C2/m", "property": "infrared spectrum", "method": {"name": "r²SCAN, from the harmonic vibrations at Γ and the Born charges", "program": "dft", "known_error": "In our tests of r²SCAN on 200 measured infrared and Raman lines of 41 crystals, half of the frequencies were within 1.6% and nine in ten within 7%, soft ones worst, but no intensity was compared with a measurement."}, "notes": ["By symmetry, the optical modes are 9Ag + 6Bg, seen in Raman spectra alone; and 8Au + 13Bu, seen in infrared spectra alone.", "Only a few kinds of bond are examined in naming a mode's motion, so it may also stretch others.", "The lines are at their harmonic, transverse frequencies, and a negative one is imaginary. Stability away from Γ wasn't calculated. Intensities are areas, averaged over directions and for a mole of the formula as it's written. A relative one has the largest as 100, and is null where symmetry forbids the line. Brackets give the direction of the field that is absorbed. Only the main shares of the kinetic energy are given.", "The remaining notes are on the crystal's structure and ground state.", "In a chromate or an alkali metal's vanadate, the gap in r²SCAN can be too wide, as four were by 15 to 23% in our tests."], "caution": "Some of these results are doubtful; see the notes after them.", "values": {"infrared_active_lines": 21, "strongest_line_cm-1": null, "as_calculated_for_the_unstable_structure": {"strongest_line_cm-1": 792, "its_intensity_km_per_mol": 2305, "total_intensity_km_per_mol": 7091, "highest_polar_longitudinal_frequency_cm-1": 954, "lines": [{"frequency_cm-1": -38, "symmetry": "Au (∥ b)", "relative_intensity": 0, "raman_active": false, "kinetic_energy": "O 92%", "motion": "bends V₂O₇ groups"}, {"frequency_cm-1": 2, "symmetry": "Bg", "relative_intensity": null, "raman_active": true, "kinetic_energy": "O 60%, K 36%", "motion": "turns V₂O₇ groups"}, {"frequency_cm-1": 20, "symmetry": "Bu (⊥ b)", "relative_intensity": 0, "raman_active": false, "kinetic_energy": "O 92%", "motion": "bends V₂O₇ groups"}, {"frequency_cm-1": 25, "symmetry": "Au (∥ b)", "relative_intensity": 0, "raman_active": false, "kinetic_energy": "O 80%, K 18%", "motion": "bends V₂O₇ groups"}, {"frequency_cm-1": 53, "symmetry": "Bu (⊥ b)", "relative_intensity": 4, "raman_active": false, "kinetic_energy": "K 81%"}, {"frequency_cm-1": 96, "symmetry": "Au (∥ b)", "relative_intensity": 0, "raman_active": false, "kinetic_energy": "K 94%"}, {"frequency_cm-1": 96, "symmetry": "Bu (⊥ b)", "relative_intensity": 7, "raman_active": false, "kinetic_energy": "K 73%, O 17%"}, {"frequency_cm-1": 97, "symmetry": "Ag", "relative_intensity": null, "raman_active": true, "kinetic_energy": "K 98%"}, {"frequency_cm-1": 100, "symmetry": "Bg", "relative_intensity": null, "raman_active": true, "kinetic_energy": "O 57%, V 24%, K 19%", "motion": "turns V₂O₇ groups"}, {"frequency_cm-1": 112, "symmetry": "Bu (⊥ b)", "relative_intensity": 0, "raman_active": false, "kinetic_energy": "K 98%"}, {"frequency_cm-1": 118, "symmetry": "Au (∥ b)", "relative_intensity": 8, "raman_active": false, "kinetic_energy": "K 49%, O 40%"}, {"frequency_cm-1": 121, "symmetry": "Bg", "relative_intensity": null, "raman_active": true, "kinetic_energy": "O 50%, K 44%", "motion": "turns V₂O₇ groups"}, {"frequency_cm-1": 124, "symmetry": "Ag", "relative_intensity": null, "raman_active": true, "kinetic_energy": "K 87%"}, {"frequency_cm-1": 141, "symmetry": "Bu (⊥ b)", "relative_intensity": 3, "raman_active": false, "kinetic_energy": "K 86%"}, {"frequency_cm-1": 148, "symmetry": "Ag", "relative_intensity": null, "raman_active": true, "kinetic_energy": "O 60%, V 29%", "motion": "turns V₂O₇ groups"}, {"frequency_cm-1": 177, "symmetry": "Bu (⊥ b)", "relative_intensity": 4, "raman_active": false, "kinetic_energy": "K 90%"}, {"frequency_cm-1": 187, "symmetry": "Au (∥ b)", "relative_intensity": 4, "raman_active": false, "kinetic_energy": "K 85%"}, {"frequency_cm-1": 204, "symmetry": "Bu (⊥ b)", "relative_intensity": 7, "raman_active": false, "kinetic_energy": "K 78%"}, {"frequency_cm-1": 214, "symmetry": "Ag", "relative_intensity": null, "raman_active": true, "kinetic_energy": "O 77%, V 21%", "motion": "bends V₂O₇ groups"}, {"frequency_cm-1": 243, "symmetry": "Ag", "relative_intensity": null, "raman_active": true, "kinetic_energy": "O 83%, V 17%", "motion": "bends V₂O₇ groups"}, {"frequency_cm-1": 250, "symmetry": "Bg", "relative_intensity": null, "raman_active": true, "kinetic_energy": "O 82%, V 18%", "motion": "bends V₂O₇ groups"}, {"frequency_cm-1": 312, "symmetry": "Bu (⊥ b)", "relative_intensity": 0, "raman_active": false, "kinetic_energy": "O 94%", "motion": "bends V₂O₇ groups"}, {"frequency_cm-1": 326, "symmetry": "Au (∥ b)", "relative_intensity": 0, "raman_active": false, "kinetic_energy": "O 99%", "motion": "bends V₂O₇ groups"}, {"frequency_cm-1": 356, "symmetry": "Bu (⊥ b)", "relative_intensity": 5, "raman_active": false, "kinetic_energy": "O 67%, V 32%", "motion": "bends V₂O₇ groups"}, {"frequency_cm-1": 361, "symmetry": "Au (∥ b)", "relative_intensity": 0, "raman_active": false, "kinetic_energy": "O 75%, V 23%", "motion": "bends V₂O₇ groups"}, {"frequency_cm-1": 362, "symmetry": "Bg", "relative_intensity": null, "raman_active": true, "kinetic_energy": "O 83%, V 16%", "motion": "bends V₂O₇ groups"}, {"frequency_cm-1": 362, "symmetry": "Ag", "relative_intensity": null, "raman_active": true, "kinetic_energy": "O 86%", "motion": "bends V₂O₇ groups"}, {"frequency_cm-1": 372, "symmetry": "Bu (⊥ b)", "relative_intensity": 1, "raman_active": false, "kinetic_energy": "O 81%, V 19%", "motion": "bends V₂O₇ groups"}, {"frequency_cm-1": 477, "symmetry": "Ag", "relative_intensity": null, "raman_active": true, "kinetic_energy": "V 68%, O 32%", "motion": "stretches V–O symmetrically"}, {"frequency_cm-1": 792, "symmetry": "Bu (⊥ b)", "relative_intensity": 100, "raman_active": false, "kinetic_energy": "O 78%, V 22%", "motion": "stretches V–O"}, {"frequency_cm-1": 866, "symmetry": "Bu (⊥ b)", "relative_intensity": 81, "raman_active": false, "kinetic_energy": "O 66%, V 34%", "motion": "stretches V–O antisymmetrically"}, {"frequency_cm-1": 866, "symmetry": "Au (∥ b)", "relative_intensity": 79, "raman_active": false, "kinetic_energy": "O 66%, V 34%", "motion": "stretches V–O antisymmetrically"}, {"frequency_cm-1": 878, "symmetry": "Bg", "relative_intensity": null, "raman_active": true, "kinetic_energy": "O 66%, V 34%", "motion": "stretches V–O antisymmetrically"}, {"frequency_cm-1": 890, "symmetry": "Ag", "relative_intensity": null, "raman_active": true, "kinetic_energy": "O 69%, V 31%", "motion": "stretches V–O antisymmetrically"}, {"frequency_cm-1": 916, "symmetry": "Bu (⊥ b)", "relative_intensity": 3, "raman_active": false, "kinetic_energy": "O 100%", "motion": "stretches V–O"}, {"frequency_cm-1": 916, "symmetry": "Ag", "relative_intensity": null, "raman_active": true, "kinetic_energy": "O 86%", "motion": "stretches V–O"}]}}, "structure": {"cell": {"a": 10.324, "b": 6.2, "c": 7.211, "beta": 102.11}, "sites": [["K", "2a", 0, 0, 0], ["K", "2c", 0, 0, 0.5], ["K", "4i", 0.3236, 0, 0.3011], ["V", "4i", 0.3624, 0, 0.7975], ["O", "2b", 0, 0.5, 0], ["O", "4i", 0.2139, 0, 0.8587], ["O", "8j", 0.1198, 0.2781, 0.3289]], "relaxed_in": "r²SCAN", "starting_structure": "a calculated one from the Materials Project"}, "ground_state": {"method": "r²SCAN", "program": "dft", "energy_above_hull_meV_per_atom": 0, "magnetic_order": "none"}, "notes_on_the_results": {"notes": ["The second strongest line, at 866 cm⁻¹, is 81% as strong as the strongest, so a small error could make them change places. No line or strength counts as a value, since the structure is unstable.", "The Born charges, as means over directions and each element's atoms, are 1.23 for K, 3.34 for V and −1.66 for O. A line's dipole needn't follow from the mean Born charges, since their principal values run from 0.91 to 1.44 for K and from −4.82 to −0.64 for O.", "An imaginary frequency means that in r²SCAN the crystal would distort along that vibration. Moving the atoms along the vibration at 38i cm⁻¹ would lower the space group to C2."]}, "run_times": {"this_property": ["r²SCAN DFPT Γ-point phonons, permittivity and Born charges with their ground state (13 atoms, 48 k-points, further k-points of its own for the field's response): 21 s on 16 vCPUs (AMD EPYC)."]}}